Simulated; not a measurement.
{"formula": "Nb2RuPd", "space_group": "P4/mmm", "property": "electric field gradients and quadrupole couplings", "method": {"name": "r²SCAN", "program": "our DFT code", "known_error": "In our tests on 74 crystals, 83 quadrupole couplings of various elements lay typically 10% from the measured ones, and within 25% four times in five, though small ones can be far off."}, "notes": ["The gradients are for atoms at rest. Vzz is the tensor's principal value of largest size. A coupling is the size of eQVzz/h, for the isotope's tabulated quadrupole moment Q (Stone, IAEA, INDC(NDS)-0833, 2021).", "The gradient at Pd is what is left of large parts that cancel. In our repeats of gradients over 0.3 × 10²¹ V/m² that passed our other checks, our DFT code's and VASP's sizes differed by over a quarter at 3 of 36 sites of Pd and 12 of 55 of Pt."], "caution": "Some of these results are doubtful; see the notes after them.", "values": {"sites": {"Nb": {"Vzz_1e21_V_per_m2": 1.26, "asymmetry": 0.69, "Vzz_axis": "at right angles to c", "isotope": "93Nb", "quadrupole_coupling_size_MHz": 9.71, "highest_NQR_line_MHz": 1.55}, "Ru": {"Vzz_1e21_V_per_m2": 2.18, "asymmetry": 0.0, "isotope": "101Ru", "quadrupole_coupling_size_MHz": 24.3, "highest_NQR_line_MHz": 7.28}, "Pd": {"Vzz_1e21_V_per_m2": 2.25, "asymmetry": 0.0, "isotope": "105Pd", "quadrupole_coupling_size_MHz": 35.9, "highest_NQR_line_MHz": 10.8}}}, "structure": {"cell": {"a": 4.057, "c": 3.855}, "sites": [["Nb", "2e", 0, 0.5, 0.5], ["Ru", "1a", 0, 0, 0], ["Pd", "1c", 0.5, 0.5, 0]], "relaxed_in": "r²SCAN", "starting_structure": "a calculated one from the Alexandria database"}, "ground_state": {"method": "r²SCAN", "program": "our DFT code", "energy_above_hull_meV_per_atom": 111, "magnetic_order": "none"}, "notes_on_the_results": {"notes": ["By Löwdin's projections, Nb's d orbitals hold 4.25 electrons, and dxy + dx²−y² − (dxz + dyz)/2 − dz² is −0.10, with z along the axis of Vzz. These counts move charge from anions to cations, so they compare only between sites with like neighbours, and to about 0.03 electron. A positive imbalance makes Vzz more positive, but uneven p orbitals, which aren't counted, often outweigh it.", "At Ru and Pd, a coarser mesh of k-points may change the gradient by up to a quarter, or by 0.04 × 10²¹ V/m² where it is small."]}, "run_times": {"this_property": ["Our DFT code, r²SCAN single point with electric field gradients (4 atoms, 15,680 k-points): 7 s on 16 vCPUs (AMD EPYC).", "Our DFT code, r²SCAN single point with electric field gradients (4 atoms, 5,880 k-points): 37 s on 4 vCPUs (Intel Xeon).", "Our DFT code, r²SCAN single point (4 atoms, 3,072 k-points): 33 s on 4 vCPUs (Intel Xeon).", "Together these used 6.5 vCPU-minutes."]}}